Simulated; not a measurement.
{"material": "amorphous Ge₃₅Sn₁₂S₅₃", "nominal_atomic_percent": {"Ge": 35.0, "S": 53.0, "Sn": 12.0}, "how_its_cells_were_made": "A learned potential (a NEP) cooled 6 melts of about 100 atoms (starting temperature 1200 K) at 0.7 K/ps, under 0.3 GPa, and another, PET-MAD, annealed them. VASP, in r²SCAN+rVV10 without spin, then relaxed each glass's atoms and volume at 0 K. The melts were cooled under a load, which was chosen to bring six trial glasses near their measured densities. So fast a quench leaves more disorder than a real glass has, and the composition may really crystallise or unmix.", "cell": "Number 1 of 6. One cell's values scatter about the glass's.", "atoms_in_the_cell": {"Ge": 35, "S": 53, "Sn": 12}, "structure": {"method": "A learned potential's quench, last relaxed in r²SCAN+rVV10 by our DFT code.", "cubic_cell_side_angstrom": 13.571, "positions_angstrom": {"Ge": [[0.09, 7.8, 4.01], [3.58, 8.85, 6.2], [5.5, 3.41, 11.93], [1.65, 5.31, 13.22], [13.42, 1.47, 7.81], [1.81, 9.45, 9.09], [0.3, 3.74, 10.46], [4.7, 10.67, 0.3], [9.83, 3.47, 10.89], [5.95, 6.99, 8.4], [10.99, 4.8, 8.24], [8.45, 2.3, 0.61], [2.32, 2.36, 7.26], [10.2, 0.62, 3.16], [9.41, 12.89, 1.1], [8.81, 8.86, 11.2], [6.59, 7.22, 4.63], [4.58, 4.65, 5.59], [0.22, 13.06, 2.0], [1.46, 10.76, 4.53], [1.43, 7.9, 7.13], [3.42, 3.47, 0.09], [10.37, 1.61, 5.59], [7.54, 0.49, 9.82], [10.33, 6.43, 4.37], [8.79, 5.34, 12.49], [2.76, 13.47, 13.2], [2.33, 13.18, 9.86], [4.99, 0.93, 6.37], [3.39, 5.52, 10.31], [5.75, 12.79, 11.1], [9.17, 7.95, 1.03], [7.14, 0.34, 7.39], [9.88, 12.19, 7.99], [12.67, 11.35, 9.87]], "S": [[11.33, 13.37, 6.81], [0.01, 9.3, 10.56], [1.94, 3.11, 5.1], [1.52, 12.19, 11.93], [11.23, 6.81, 6.68], [9.51, 13.02, 10.07], [6.88, 6.23, 2.67], [9.37, 2.81, 2.59], [5.31, 0.92, 4.18], [10.36, 5.92, 0.44], [12.22, 3.25, 6.89], [1.91, 6.75, 11.43], [1.1, 11.6, 8.48], [1.77, 1.81, 0.21], [7.63, 7.34, 12.72], [8.31, 2.04, 6.54], [4.37, 7.54, 4.42], [7.7, 2.69, 10.24], [0.44, 12.66, 4.33], [7.38, 0.39, 0.67], [10.49, 9.25, 12.86], [3.37, 9.21, 12.91], [6.76, 5.8, 6.36], [4.43, 11.85, 9.53], [3.69, 3.87, 2.33], [3.51, 10.94, 5.35], [1.65, 9.29, 2.84], [5.88, 9.47, 1.74], [11.0, 10.29, 8.25], [12.4, 1.24, 2.81], [13.08, 5.49, 9.25], [11.47, 8.27, 3.2], [10.01, 7.09, 10.11], [7.1, 4.06, 0.15], [4.49, 0.77, 12.05], [0.9, 6.67, 1.2], [10.23, 2.2, 12.83], [5.4, 9.1, 7.47], [7.95, 11.88, 6.9], [13.28, 4.25, 12.53], [6.43, 11.17, 12.5], [4.76, 2.99, 7.3], [5.26, 5.71, 11.45], [7.93, 8.94, 4.85], [12.94, 1.78, 10.07], [3.68, 12.34, 1.38], [3.66, 6.21, 8.24], [12.24, 11.3, 1.65], [2.96, 0.19, 6.82], [0.09, 9.49, 5.81], [2.55, 3.43, 10.36], [11.99, 4.87, 3.9], [8.81, 10.97, 2.23]], "Sn": [[4.59, 7.16, 1.72], [6.71, 10.99, 3.79], [11.77, 3.6, 1.56], [0.26, 5.06, 5.71], [2.83, 1.5, 3.28], [12.29, 7.0, 11.48], [10.89, 10.79, 3.85], [0.81, 9.16, 0.27], [4.35, 9.31, 10.23], [6.11, 3.47, 3.49], [11.18, 11.78, 12.88], [9.37, 8.2, 7.82]]}}, "density": {"method": "The volume that VASP's r²SCAN+rVV10 gave after the learned potential's quench.", "known_error": "It was about 4% under the measured density in 32 chalcogenide glasses and films.", "g_per_cm3": 3.76}, "thermal_conductivity": {"method": "Calculated by the harmonic theory of Allen and Feldman, in r²SCAN+rVV10 without spin, by our plane-wave PAW DFT code. That relaxed the cell's atoms again at its volume, to 0.003 eV/Å, and found its force constants by perturbation theory, at 300 eV and Γ. They were interpolated to 4×4×4 wavevectors, with the long-ranged forces of the Born charges. A mode's diffusivity sums its couplings to the others by the heat flux, and we gave that sum's delta function a Gaussian's standard deviation of 0.54 meV, which is four spacings of the lower half of the modes. The modes have Bose–Einstein statistics, and the structure is frozen at every temperature. Anharmonicity, the long free paths of sound waves, any electrons' heat and a film's interfaces are left out.", "known_error": "It usually reads low, and it failed its check on changes. For about 35 chalcogenide glasses and films at room temperature, it gave a median of about 0.75 of the measured value, and 0.6 to 1.15 for eight in ten. Most bulk selenides read about 0.7, as did Ge₂Sb₂Te₅, the best-measured film, while one laboratory's films and two Te-rich glasses mostly read high. It followed the changes among bulk Ge–Ga–Se glasses, but among like tellurides it did worse than assuming none. Other temperatures are unchecked, and many such glasses soften or crystallise below 600 K.", "at_300_k_w_per_m_k": 0.216, "along_x_y_and_z_at_300_k_w_per_m_k": [0.189, 0.226, 0.234], "by_temperature_w_per_m_k": {"100 K": 0.177, "150 K": 0.197, "200 K": 0.207, "250 K": 0.213, "300 K": 0.216, "400 K": 0.22, "500 K": 0.222, "600 K": 0.223}}, "dielectric_response": {"method": "Perturbation theory in r²SCAN+rVV10 by our DFT code, on one shifted k-point, with the ions' part from the harmonic modes at Γ. One soft mode can dominate that part in a cell.", "known_error": "These weren't checked against measurements, and defect levels in a quenched cell's gap can inflate them. In 99 chalcogenide cells the electronic constant was a median 6% above that of a method in VASP, and the static one 9%.", "electronic_dielectric_constant": 9.11, "static_dielectric_constant": 18.4, "mean_born_charges_e": {"Ge": 2.25, "S": -2.13, "Sn": 2.86}}, "run_times": ["r²SCAN+rVV10 relaxation, perturbation theory with a field and Allen–Feldman sums in our DFT code (100 atoms): 615 s on 16 vCPUs (AMD EPYC)."]}